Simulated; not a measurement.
{"film": "hydrogenated amorphous carbon (a-C:H) with 36% H", "gas": "Cl₂", "method": "Plane-wave PAW DFT in VASP 6.6.1, at Γ, in fixed periodic cells with one neutral molecule or atom of the gas. The learned potential PET-MAD-S 1.6, with D3, proposed the sites and paths, and chose the optimiser's steps. Any structure here was then relaxed on r²SCAN+rVV10's own forces, with a cutoff of 400 eV and VASP's standard PAW datasets for most non-metals. Those settings also gave the vibrations, and leave multiple bonds such as N₂'s about 1% too long. Energies are single points at those structures, with more accurate datasets and a cutoff of 600 eV, in r²SCAN+rVV10, rev-vdW-DF2, PBE0-D3(BJ) and r²SCAN. The last lacks long-range dispersion, and any of them may prefer another site or path than the first's. Spin is assumed to be absent. Energies have no zero-point or thermal term, unless they say so.", "cells": "The film is modelled by 5 periodic cells, with no surface, which were chosen from 12 for a low energy and a wide gap. Each was built from chosen groups, with no dangling bond, by Wooten, Winer and Weaire's bond switching on our own rough springs, at a chosen 1.75 g/cm³, so its chemistry is assumed, and a deposited film has more defects. The learned potential PET-MAD-S 1.6 then relaxed each, with or without a brief anneal, and kept whichever of 20 or more local disturbances lowered it, and r²SCAN+rVV10 relaxed it to zero stress. This case tried 5 of them, with their atoms relaxed again in VASP.", "check_against_measurements": "This case has no verdict of its own. r²SCAN+rVV10's medians, with zero-point energy, were compared with measurements by marks that were set beforehand. Plain, melt-quenched amorphous SiO₂ passes, against silica glass. For He, Ne, H₂, O₂, Ar and N₂ the barriers to diffusion are off by 0.11 eV (14%) on average, and the permeabilities, at 200 to 1,000 °C, by a factor of 5. With Kr too, the permeabilities' activation energies are off by 0.16 eV (19%). Ar's barriers are too high, and O₂'s and N₂'s too low. SiO₂ of ordinary density that was built by bond switching is too open: its permeabilities are about 30 times too high, and their activation energies just miss their mark of 25%. A looser set of four barriers to diffusion, whose real films may differ from these cells, is off by 44%, and misses its mark of 35%. He's in amorphous ZrSiO₄ is within 1%, and water's is too low by under 10% in SiO₂ and by about a quarter in porous SiCOH, but H₂'s in hydrogenated carbon is six times too high. Against membranes that probably have pores or defects, with no mark, the activation energies of He and H₂ in SiC:H are six to eight times too high, and in the most methylated SiCOH, He's is about 20% too high and CO₂'s a third of the measured one. So a deposited film may pass a gas far more easily than these cells do.", "known_errors": "These are of the barrier to permeation in r²SCAN+rVV10, with percentages of the values' mean size. A case's cells scatter by 0.42 eV (37%) on average, as a standard deviation, so a median of five is itself rough. In cells of 22 films, nearly all of light elements, eight k-points or single points in a second code (our DFT code) each moved it by under 0.01 eV (under 1%) on average. Relaxing at the final settings moved it by 0.02 eV (1%), mostly through one cell that fell by a fifth. In the learned potential, eight copies of the cell with one molecule lowered it by 0.04 eV (3%) on average, and by up to 0.12 eV, in the 20 that converged. A harder search from another seed gave the same value, to 0.03 eV, in 24 of 28 cells, a lower one in two, a higher one in one, and no path in one. ", "film_alone": {"atoms_in_a_cell": {"C": 96, "H": 54}, "density_g_per_cm3": 1.79, "median_gap_at_Γ_eV": {"r²SCAN+rVV10": 2.04, "rev-vdW-DF2": 1.89, "PBE0-D3(BJ)": 3.52, "r²SCAN": 2.05}}, "definitions": "A cell's path is the lowest that was found on which the gas can go on without end, in any one direction, through the periodic film. A window is a narrow place between two voids, and a top is a maximum of the energy along a path. The barrier to permeation is the highest top's energy minus the free gas's, and is negative where the whole path lies below that. The barrier to diffusion is that top's energy minus the cell's lowest site's, for a gas that has come to equilibrium among the sites. The gas has to stay whole, with no new covalent bond, though it may bind to a metal's ion, and H₂O, NH₃, HF and H₂ to any cation. Nothing here includes pinholes, cracks, grain boundaries, pores wider than a cell or transport after a reaction, any of which can carry far more in a real film.", "cells_with_a_value": 0, "doubts": ["Some of these results are doubtful; see the notes after them."], "notes_on_the_results": {"doubts": ["The gas broke up or bonded to the film in 360 of the learned potential's 384 relaxations to a site, and in r²SCAN+rVV10's runs at 1 of 6 sites and tops. Those runs are left out. Many starts force it into tight places, so that share isn't a likelihood. Such a reaction could hold it more tightly, or carry it through in another form. A path also has to go round any hop in which it reacts, which can make the barrier far higher.", "There is no value in cells 1, 2, 3, 4 and 5. The gas that the learned potential was shown reacted in at least four fifths of its first relaxations, so no path was searched for."]}, "run_times": ["r²SCAN+rVV10 relaxation and vibrations of the free gas, in VASP (2 atoms): 328 s on 16 vCPUs (AMD EPYC).", "single points in r²SCAN+rVV10, then rev-vdW-DF2, then r²SCAN, then PBE0-D3(BJ), in VASP, 11 runs (2 to 152 atoms): 321 to 1,454 s each on 16 vCPUs (AMD EPYC, Intel Xeon).", "r²SCAN+rVV10 relaxation of the film alone, in VASP, 9 runs (150 atoms): 154 to 418 s each on 16 vCPUs (AMD EPYC, Intel Xeon).", "the search for sites and paths with the learned potential PET-MAD-S 1.6, 5 runs (152 atoms): 441 to 721 s each on 16 vCPUs (AMD EPYC, Intel Xeon).", "r²SCAN+rVV10 relaxation of the gas at a site, in VASP, 6 runs (152 atoms): 202 to 682 s each on 16 vCPUs (AMD EPYC, Intel Xeon).", "single points in r²SCAN+rVV10, in VASP, 5 runs (150 atoms): 167 to 274 s each on 16 vCPUs (AMD EPYC, Intel Xeon).", "r²SCAN+rVV10 vibrations of the gas in the held film, in VASP, 5 runs (152 atoms): 704 to 1,092 s each on 16 vCPUs (AMD EPYC, Intel Xeon)."]}